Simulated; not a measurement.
{"formula": "CaFeAl3", "space_group": "Pm-3m", "property": "orbital make-up of the electronic states", "method": {"name": "r²SCAN, with Löwdin's projections of the states", "program": "our DFT code", "known_error": "In our tests on 61 crystals, our DFT code and VASP agreed within 0.05 eV on a centre and 1 point on a share nine times in ten, but another choice of orbitals often changes a share by 10 to 60% of itself, and typically moves a centre by 0.1 eV, or by 0.3 for an early metal's d and 0.7 for a metal's p."}, "notes": ["Our DFT code projects the states on free atoms' orbitals, made orthogonal by Löwdin's method, and our own script averages over energy, so counts and shares are approximate.", "A shell's centre is the mean energy of the middle 80% of its filled states, over all its element's atoms, and its marks are the means around their 10% and 90% points. Its count includes its share of the bonds, so a formally empty shell has one too.", "Energies are from the Fermi level, and states are counted down to −12 eV, or −17 for Al 3p. A shell may have gaps between its marks, so its centre is a mean and needn't be a level. Weight in a distant band can pull a mark far out, and the centre too.", "Densities of states are of both spins, and are converged to about 5%, except beside narrow peaks and in dips. Those at the Fermi level are averaged over about 0.1 eV, so beside a steep edge they take in its tail.", "The rest of the states lies in shells that aren't named, such as most elements' outer s, or in no orbital, as between the atoms. Most metals' empty p shells aren't projected on, so their neighbours' counts and shares take in part of that weight.", "The empty d shell of Ca is projected on for the shares, and not for the counts.", "The d shell of Ca is wide enough to take in part of the neighbours' states, so its weight at the Fermi level can be too high.", "The remaining notes are on the crystal's structure and ground state.", "r²SCAN puts the magnetic metals Cr, Fe and Co too low in energy beside many of their compounds, so one that has been made can seem unstable, most of all where that element is among its competing phases.", "r²SCAN can give a metal moments that are too large, or that the real one lacks, and can choose the wrong order."], "values": {"filled_shells": {"Fe 3d": {"electrons_per_atom": 7.3, "centre_eV": -2.05, "lower_mark_eV": -3.3, "upper_mark_eV": -0.8}, "Al 3p": {"electrons_per_atom": 2.3, "centre_eV": -2.91, "lower_mark_eV": -6.3, "upper_mark_eV": -0.9}}, "states_at_the_fermi_level_per_eV_per_atom": 0.22, "mean_states_per_eV_per_atom_in_ranges_from_the_fermi_level": {"−1.5 to 0 eV": 0.41, "−0.3 to 0 eV": 0.31, "0 to 0.3 eV": 0.19, "0 to 1.5 eV": 0.35}, "shares_at_the_fermi_level_percent": {"Fe 3d": 38, "Al 3p": 36, "Ca 3d": 20, "the rest": 6}, "states_at_the_fermi_level_per_eV_per_atom_of_its_element": {"Ca 3d": 0.22, "Fe 3d": 0.42, "Al 3p": 0.13}}, "structure": {"cell": {"a": 4.549}, "sites": [["Ca", "1a", 0, 0, 0], ["Fe", "1b", 0.5, 0.5, 0.5], ["Al", "3c", 0, 0.5, 0.5]], "relaxed_in": "r²SCAN", "starting_structure": "a calculated one from the Alexandria database"}, "ground_state": {"method": "r²SCAN", "program": "our DFT code", "energy_above_hull_meV_per_atom": 140, "magnetic_order": "ferromagnetic"}, "notes_on_the_results": {"notes": ["Within 1.5 eV of the Fermi level the density of states, per eV and atom and averaged over about 0.1 eV, is highest (1.03) at the lower end of that range. Within 1.5 eV of the Fermi level it is lowest (0.19) at +0.15 eV."]}, "run_times": {"this_property": ["Our DFT code, r²SCAN single point with density of states, 2 runs (5 atoms, 8×8×8 k-mesh, 15×15×15 k-mesh for the density of states, spin-polarised): 14 s each on 4 vCPUs (AMD EPYC).", "Of these, the runs added for the analysis of the shells (methods run: r²SCAN) used 56 vCPU-seconds.", "Of these, the runs added for the analysis of the Fermi level (methods run: r²SCAN) used 56 vCPU-seconds.", "A calculation may also rest on runs that weren't added for it."]}}